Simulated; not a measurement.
{"formula": "BaCuZnP2", "space_group": "C2/m", "property": "relaxed structure and formation energy", "method": {"name": "r²SCAN", "program": "dft", "known_error": "On compounds other than oxides and halides in our tests, it missed measured formation enthalpies by 0.06 eV per atom and volumes by 1.6% on average. Its competing phases and elements may have used any of our builds. Put on one zero, their energies agreed within 0.13 meV per atom in nine of ten, but about one magnetic run in fifty ended in another state."}, "notes": ["A learned potential took the relaxation's first steps, and DFT finished it. No distortion of lower symmetry was looked for, except any that an order of spins or orbitals brings, so the crystal may be unstable against one.", "The hull is built from a list of measured and predicted phases of these elements, in the same method. Most of those were relaxed by a learned potential and then loosely by DFT, which in a few left the potential's cell as it was.", "In our tests the cohesive energies of 22 transition metals missed by 0.4 eV per atom on average, and a compound carries its elements' errors in proportion.", "The states at the Fermi level are averaged over about 0.1 eV.", "A label such as P1 counts that element's sites, in the structure's order.", "The formation energy is relative to bcc Ba, fcc Cu, hcp Zn and black P (measured enthalpies usually start from red P or else from white P, which lies higher).", "Our list of phases has no other structure of this formula, so none was compared."], "caution": "Some of these results are doubtful; see the notes after them.", "values": {"formation_energy_eV_per_atom": -0.66, "energy_above_hull_meV_per_atom": 94, "cohesive_energy_eV_per_atom": 3.49, "band_gap_eV": 0.0, "states_at_fermi_level_per_eV_per_atom": 0.3, "unenhanced_sommerfeld_coefficient_mJ_per_K2_per_mol_of_atoms": 0.7, "density_g_per_cm3": 5.01, "volume_Å3_per_atom": 21.75, "magnetic_order": "none", "dimensions_of_bonding": 3, "is_polar": false, "nearest_neighbours_Å": {"Cu–P": 2.36, "Zn–P": 2.4, "Ba–P": 3.21}, "neighbours": {"Ba": "6 P at 3.21 to 3.38 Å [distorted BaP₆ trigonal prism]", "Cu": "4 P (2 at 2.36, 1 at 2.37 and 1 at 2.41 Å) and 2 Zn at 2.76 Å [CuP₄ tetrahedron, angles 103 to 116°]", "Zn": "4 P (2 at 2.40, 1 at 2.41 and 1 at 2.46 Å) and 2 Cu at 2.76 Å [ZnP₄, with angles of 82, 108, 113 and 119°]", "P1": "2 Zn at 2.40 Å, 1 Cu at 2.41 Å and 4 Ba (2 at 3.27, 1 at 3.28 and 1 at 3.38 Å)", "P2": "3 Cu (2 at 2.36 and 1 at 2.37 Å), 2 Zn at 2.41 and 2.46 Å and 2 Ba at 3.21 Å"}, "shortest_distances_of_other_pairs_Å": {"Cu–Cu": 2.94, "Ba–Zn": 3.5, "Ba–Cu": 3.55, "Zn–Zn": 3.68}, "lowest_mixture_of_other_formulas": [{"formula": "BaZn2P2", "space_group": "Pnma", "share_of_atoms": 0.5, "formation_energy_eV_per_atom": -0.845, "structure_is_by_analogy": true}, {"formula": "Ba2Cu3P4", "space_group": "Ibam", "share_of_atoms": 0.36, "formation_energy_eV_per_atom": -0.73, "structure_is_from": "the Materials Project"}, {"formula": "BaCu4P2", "space_group": "Cmmm", "share_of_atoms": 0.14, "formation_energy_eV_per_atom": -0.491, "structure_is_from": "OQMD"}], "energy_above_that_mixture_meV_per_atom": 94}, "structure": {"cell": {"a": 11.908, "b": 4.012, "c": 9.14, "beta": 94.98}, "sites": [["Ba", "4i", 0.1546, 0, 0.1743], ["Cu", "4i", 0.1785, 0, 0.5642], ["Zn", "4i", 0.439, 0, 0.3083], ["P", "4i", 0.1284, 0, 0.8138], ["P", "4i", 0.3769, 0, 0.5583]], "relaxed_in": "r²SCAN", "before_relaxation": {"source": "a calculated one from the Alexandria database", "space_group": "C2/m", "cell": {"a": 12.02, "b": 4.044, "c": 9.173, "beta": 95.12}, "sites": [["Ba", "4i", 0.1553, 0, 0.1755], ["Cu", "4i", 0.1788, 0, 0.5662], ["Zn", "4i", 0.4397, 0, 0.3071], ["P", "4i", 0.1281, 0, 0.8161], ["P", "4i", 0.3764, 0, 0.558]]}}, "notes_on_the_results": {"notes": ["In a separate calculation of its elastic constants at 0 K, a strain lowered the structure's energy, so it came out mechanically unstable. These values are for it undistorted.", "Through its 6 P, Ba shares edges with 5 Ba, 3 Cu and 3 Zn, and corners with 4 Ba (Ba–P–Ba 142°), 4 Cu and 6 Zn. Through its 4 P, Cu shares edges with 3 Ba, 2 Cu and 2 Zn, and corners with 4 Ba, 2 Cu (Cu–P–Cu 116°) and 4 Zn. Through its 4 P, Zn shares edges with 3 Ba, 2 Cu and 1 Zn, and corners with 6 Ba, 4 Cu and 2 Zn (Zn–P–Zn 113°).", "No lower state came from starting with parallel or opposed spins.", "Its electrons could fill whole bands, but these overlap the next by at least 1.27 eV."]}, "run_times": {"relaxation_and_ground_state": ["The learned potential PET-MAD, first guess at the structure, which DFT may not use (10 atoms): 8 s on 4 vCPUs (Intel Xeon).", "r²SCAN single point, 4 runs (10 atoms): from 12 s (162 k-points, light settings) to 39 s (48 k-points, spin-polarised) on 4 vCPUs (Intel Xeon), summing to 86 s.", "r²SCAN single point, 9 runs: from 13 s (20 atoms, 81 k-points, spin-polarised, light settings) to 42 s (20 atoms, 80 k-points, spin-polarised, light settings) on 16 vCPUs, summing to 3.3 min.", "r²SCAN relaxation (10 atoms, 200 k-points, 7 steps): 22 s on 16 vCPUs (Intel Xeon).", "r²SCAN single point with band energies (10 atoms, 240 k-points, bands at 282 k-points): 30 s on 16 vCPUs (Intel Xeon).", "Together these used 73 vCPU-minutes."]}}